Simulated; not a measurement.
{"formula": "V3As2", "space_group": "C2/m", "property": "electric field gradients and quadrupole couplings", "method": {"name": "r²SCAN", "program": "dft", "known_error": "In our tests on 74 crystals, none a known magnet or with a U, 83 quadrupole couplings lay typically 10% from the measured ones, but small ones can be far off, and in four salts with nearly degenerate d orbitals Fe's Mössbauer splittings were mostly 1.6 to 3 times too large."}, "notes": ["The gradients are for atoms at rest. Vzz is the tensor's principal value of largest size. A coupling is the size of eQVzz/h, for the isotope's tabulated quadrupole moment Q (Stone, IAEA, INDC(NDS)-0833, 2021). A site's number counts its element's sites in the structure's order.", "The gradients are those of the magnetic state, whose order, uneven filling of the orbitals or slight distortion can give a site a gradient or an asymmetry that the structure's symmetry forbids. Where it makes a site's atoms differ, the largest is given. An NQR line leaves out the hyperfine field of that order, which would split it.", "The remaining notes are on the crystal's structure and ground state.", "r²SCAN can give a metal moments that are too large, or that the real one lacks, and can choose the wrong order.", "r²SCAN's large moments on V made several metals' volumes over 5% too large in our tests."], "caution": "Some of these results are doubtful; see the notes after them.", "structure": {"cell": {"a": 13.179, "b": 3.351, "c": 9.252, "beta": 131.83}, "sites": [["V", "2a", 0, 0, 0], ["V", "2d", 0, 0.5, 0.5], ["V", "4i", 0.1107, 0, 0.4165], ["V", "4i", 0.1987, 0, 0.8223], ["As", "4i", 0.2429, 0, 0.315], ["As", "4i", 0.4407, 0, 0.1575]], "relaxed_in": "r²SCAN", "starting_structure": "a guess, made by putting other elements into another crystal's structure, and relaxing or resizing it with learned potentials"}, "values": {"sites": {"V1": {"Vzz_1e21_V_per_m2": -2.98, "asymmetry": 0.49, "isotope": "51V", "quadrupole_coupling_size_MHz": 3.75, "highest_NQR_line_MHz": 0.783}, "V2": {"Vzz_1e21_V_per_m2": 3.62, "asymmetry": 0.78, "isotope": "51V", "quadrupole_coupling_size_MHz": 4.55, "highest_NQR_line_MHz": 0.911}, "V3": {"Vzz_1e21_V_per_m2": 2.82, "asymmetry": 0.67, "isotope": "51V", "quadrupole_coupling_size_MHz": 3.55, "highest_NQR_line_MHz": 0.724}, "V4": {"Vzz_1e21_V_per_m2": 2.64, "asymmetry": 0.64, "isotope": "51V", "quadrupole_coupling_size_MHz": 3.31, "highest_NQR_line_MHz": 0.68}, "As1": {"Vzz_1e21_V_per_m2": 2.96, "asymmetry": 0.95, "Vzz_axis": "along b", "isotope": "75As", "quadrupole_coupling_size_MHz": 22.3, "highest_NQR_line_MHz": 12.7}, "As2": {"Vzz_1e21_V_per_m2": 3.38, "asymmetry": 0.78, "Vzz_axis": "along c (towards a neighbouring V)", "isotope": "75As", "quadrupole_coupling_size_MHz": 25.5, "highest_NQR_line_MHz": 14.0}}}, "ground_state": {"method": "r²SCAN", "program": "dft", "energy_above_hull_meV_per_atom": 2, "magnetic_order": "antiferromagnetic"}, "notes_on_the_results": {"notes": ["By Löwdin's projections, As1's p orbital along the axis of Vzz holds 1.27 electrons, and the two across it 1.33 each on average; As2's p orbital along the axis of Vzz holds 1.32 electrons, and the two across it 1.32 each on average. These counts move charge from anions to cations, so they compare only between sites with like neighbours, and to about 0.03 electron. In our tests an imbalance of under 0.2 electron followed the gradient poorly.", "At V1, V2, V3 and V4, a coarser mesh of k-points may change the gradient by up to a quarter, or by 0.04 × 10²¹ V/m² where it is small.", "Where the asymmetry is near 1, Vzz's sign and axis say little."]}, "run_times": {"this_property": ["r²SCAN single point with electric field gradients, 2 runs (20 atoms, spin-polarised): 87 s (300 k-points) and 2.2 min (650 k-points) on 16 vCPUs (AMD EPYC).", "r²SCAN single point (20 atoms, 324 k-points, spin-polarised): 2.3 min on 16 vCPUs (AMD EPYC).", "Together these used 95 vCPU-minutes."]}}